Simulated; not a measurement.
{"formula": "MgZrRuSn", "space_group": "F-43m", "property": "spin–orbit splittings at the band edges", "method": {"name": "r²SCAN with spin–orbit coupling", "program": "dft", "known_error": "In our tests on 11 semiconductors with no atom heavier than tellurium, r²SCAN's split-off energies were typically 5% under the measured ones (in Carrier and Wei, arXiv:cond-mat/0403409), while its gaps are usually too narrow, and its spin splittings have had only one test against measurement (Sakano et al., arXiv:1205.3005)."}, "notes": ["The bands, and so the gap, were made self-consistent with spin–orbit coupling, with no atom moved.", "The remaining notes are on the crystal's structure and ground state.", "In an intermetallic compound, boride, carbide or silicide of a transition metal, the gap in r²SCAN can be too wide as well as too narrow."], "structure": {"cell": {"a": 6.58}, "sites": [["Mg", "4a", 0, 0, 0], ["Zr", "4c", 0.25, 0.25, 0.25], ["Ru", "4b", 0.5, 0.5, 0.5], ["Sn", "4d", 0.75, 0.75, 0.75]], "relaxed_in": "r²SCAN", "starting_structure": "a calculated one from the Open Quantum Materials Database"}, "values": {"r²SCAN_gap_without_the_coupling_eV": 1.06, "r²SCAN_gap_with_the_coupling_eV": 1.05, "valence_top_at": "L", "conduction_bottom_at": "L", "valence_spin_splitting_meV": 0, "valence_spin_splitting_coefficient_α_eV_Å": "under 0.05", "conduction_spin_splitting_meV": 0, "conduction_spin_splitting_coefficient_α_eV_Å": "under 0.05"}, "ground_state": {"method": "r²SCAN", "program": "dft", "energy_above_hull_meV_per_atom": 111, "magnetic_order": "none"}, "notes_on_the_results": {"notes": ["Without the coupling, neither edge is a threefold level that lies clear of the other bands, so no split-off energy is given.", "Spins at the valence edge: the band's two branches lie within 1 meV of each other. Near L they have no splitting that is linear in k, or one with a coefficient under 0.05 eV Å. The fit gives about 0.024, which is too small to be resolved here.", "Spins at the conduction edge: the band's two branches lie within 1 meV of each other. Near L they have no splitting that is linear in k, or one with a coefficient under 0.05 eV Å. The fit gives about 0.008, which is too small to be resolved here."]}, "run_times": {"this_property": ["r²SCAN+SOC single point with band energies (4 atoms, 5×5×5 k-mesh, with a search for the band edges over many further k-points): 12 s on 4 vCPUs (AMD EPYC)."]}}